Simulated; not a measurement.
{"formula": "NaNb2PS10", "space_group": "C2/c", "property": "spin–orbit splittings at the band edges", "method": {"name": "r²SCAN with spin–orbit coupling", "program": "dft", "known_error": "In our tests on 11 semiconductors with no atom heavier than tellurium, r²SCAN's split-off energies were typically 5% under the measured ones (in Carrier and Wei, arXiv:cond-mat/0403409), while its gaps are usually too narrow, and its spin splittings have had only one test against measurement (Sakano et al., arXiv:1205.3005)."}, "notes": ["The bands, and so the gap, were made self-consistent with spin–orbit coupling, with no atom moved.", "The crystal has an inversion, which with time reversal keeps every level twofold, so no band's spins are split.", "Coordinates of k are in the reciprocal axes of the conventional cell.", "The remaining notes are on the crystal's structure and ground state.", "The gap in r²SCAN+rVV10 is typically 20 to 30% too narrow, by our tests."], "structure": {"cell": {"a": 24.829, "b": 7.773, "c": 12.921, "beta": 91.41}, "sites": [["Na", "8f", 0.0576, 0.0038, 0.115], ["Nb", "8f", 0.1413, 0.4332, 0.2218], ["Nb", "8f", 0.1418, 0.44, 0.5132], ["P", "8f", 0.1037, 0.1039, 0.3697], ["S", "8f", 0.0512, 0.0904, 0.8717], ["S", "8f", 0.0678, 0.3858, 0.6473], ["S", "8f", 0.0685, 0.3778, 0.0784], ["S", "8f", 0.0702, 0.3488, 0.3648], ["S", "8f", 0.1489, 0.1017, 0.2393], ["S", "8f", 0.1508, 0.1093, 0.5018], ["S", "8f", 0.1579, 0.3474, 0.8666], ["S", "8f", 0.2112, 0.451, 0.3708], ["S", "8f", 0.2126, 0.3688, 0.097], ["S", "8f", 0.2132, 0.3834, 0.6445]], "relaxed_in": "r²SCAN+rVV10", "starting_structure": "a calculated one from the Materials Project"}, "values": {"r²SCAN_gap_without_the_coupling_eV": 1.84, "r²SCAN_gap_with_the_coupling_eV": 1.84, "valence_top_at": "near k = (0.63, 0.46, −0.17)", "conduction_bottom_at": "near k = (0.17, 0.5, 0)", "valence_spin_splitting_meV": 0, "valence_spin_splitting_coefficient_α_eV_Å": 0, "conduction_spin_splitting_meV": 0, "conduction_spin_splitting_coefficient_α_eV_Å": 0}, "ground_state": {"method": "r²SCAN+rVV10", "program": "dft", "energy_above_hull_meV_per_atom": 0, "magnetic_order": "none"}, "notes_on_the_results": {"notes": ["Without the coupling, neither edge is a threefold level that lies clear of the other bands, so no split-off energy is given."]}, "run_times": {"this_property": ["r²SCAN single point, 2 runs (56 atoms): 10 s (10 k-points) and 15 s (36 k-points) on 16 vCPUs (AMD EPYC).", "r²SCAN single point with band energies, 3 runs (56 atoms, 10 k-points): from 32 s (bands at 19 k-points) to 1.9 min (bands at 41 k-points) on 16 vCPUs (Intel Xeon), summing to 3.8 min.", "r²SCAN+SOC single point with band energies (56 atoms, 10 k-points, with a search for the band edges over many further k-points): 4.0 min on 16 vCPUs (Intel Xeon).", "Together these used 2.2 vCPU-hours."]}}